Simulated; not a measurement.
{"formula": "Pu3Ga", "space_group": "Pm-3m", "property": "optical response and colour of a metal", "method": {"name": "r²SCAN", "program": "dft", "known_error": "In our tests on 21 metals, its reflectance near 633 nm missed the measured one by 4 percentage points in the median, but by 19 to 28 in copper, TiN and AuAl₂, and in an earlier test by 38 in VN."}, "notes": ["The spectrum is that of independent particles, without local fields or spin–orbit coupling. The free electrons' damping isn't calculated, but taken as 0.1 eV. The transitions between bands are smeared by 0.1 eV, and their lifetimes, which would smooth peaks and dips, are left out.", "A reflectance is a flat surface's at normal incidence, and the colour is that of its mirror reflection in daylight. They and ε are means over polarisations. The film is free-standing and has that mean ε, and the sunlight is AM1.5G. The sphere is far smaller than the wavelength, and a value for a range is a mean over photon energy.", "These are the figures of the magnetic order that is given, and can change much with that order. The plasma energy and colour can be far off if the moments are false. Correlation, which makes the electrons of a narrow f band heavier, is left out, so the real plasma energies are probably lower. r²SCAN misplaces the f levels of Pu, so the transitions from or to them are unreliable.", "The lowest plasmon is taken as the first energy at which ε₁ rises through zero with an ε₂ under 2, or under 5 if that zero is sharp. The strongest peak of energy loss can lie far higher. Over 8 eV ε₁ often grazes zero, so the plasmon can be many eV wide, and another zero could have counted. Its energy hasn't been tested against measurement.", "The remaining notes are on the crystal's structure and ground state.", "A partly filled 5f shell has several states in r²SCAN, and a calculation can end in one that is up to 0.1 eV per atom above the lowest, with another gap and another ranking of the magnetic orders. In our tests, r²SCAN's volumes for metals with moments on plutonium ran from 6% too small to 10% too large.", "The ground state's moments on plutonium are the spins alone, without the orbital moments that spin–orbit coupling brings. The real moments on plutonium, and their order, may be quite different, and in many such metals they vanish.", "DFT can miss strong correlation in the 5f bands of plutonium, so the real states at the Fermi level may be quite different.", "r²SCAN can give a metal moments that are too large, or that the real one lacks, and can choose the wrong order."], "caution": "The crystal's structure or ground state is in some doubt; see the notes after the results.", "values": {"unscreened_plasma_energy_of_free_electrons_eV": 3.02, "lowest_plasmon_eV": 11.92, "interband_onset_eV": null, "reflectance_percent": {"450 nm": 59, "550 nm": 60, "633 nm": 63, "650 nm": 63}, "permittivity_at_633_nm": {"ε1": -3.9, "ε2": 31}, "interband_ε2": {"0.5 eV": 34, "0.75 eV": 47, "1 eV": 43, "1.25 eV": 39, "1.5 eV": 35, "2 eV": 29, "3 eV": 14, "5 eV": 8.0}, "plasmonic_quality_−ε1/ε2_at_633_nm": 0.13, "colour_CIELAB": {"L*": 82, "a*": 1, "b*": 1, "C*": 1}, "sunlight_absorbed_by_an_opaque_piece_percent": 39, "daylight_through_a_10_nm_film_percent": 16, "absorption_of_a_small_sphere_in_water_um2_per_um3": {"400 to 700 nm": 13, "700 to 1350 nm": 3.5}, "mean_interband_ε2_from_800_to_2500_nm": 41}, "structure": {"cell": {"a": 4.613}, "sites": [["Pu", "3c", 0, 0.5, 0.5], ["Ga", "1a", 0, 0, 0]], "relaxed_in": "r²SCAN", "starting_structure": "a measured one from the Crystallography Open Database"}, "ground_state": {"method": "r²SCAN", "program": "dft", "energy_above_hull_meV_per_atom": 0, "magnetic_order": "ferromagnetic"}, "notes_on_the_results": {"notes": ["The mean ε₁ first rises through zero at 0.42 eV, but with an ε₂ of 44 that is too damped to count as a plasmon. The lowest zero that is sharp, or has little loss, is the plasmon at 11.92 eV.", "Up to 8 eV, the mean ε₂ of the transitions between bands has local peaks of 47 at 0.8 eV and 9.0 at 5.9 eV. It is already over 1 at 0.3 eV, the lowest energy that is looked at, so no onset is given. A clear window, in which it stays under 1 just above the plasmon, is looked for only where the plasmon lies under 5 eV.", "The absorption of a small sphere of it in water has no strong, clear peak between 0.5 and 5 eV, but rises to 67 μm² per μm³ by 5 eV. The sphere's plasmon needs ε₁ near −3.5 and a small ε₂.", "The remaining notes are on the crystal's structure and ground state.", "Its volume ends 7% larger than in the measured structure from which it began, which is beyond the usual error.", "Learned potentials relaxed some other structures of this formula and put them higher, and DFT didn't calculate them, so one may still be lower.", "Spin–orbit coupling takes the ground state's density of states at the Fermi level from 0.62 to 0.95 per eV per atom. So large a change may come from a sharp peak, and is then unreliable."]}, "run_times": {"this_property": ["r²SCAN single point with independent-particle optics (4 atoms, 2,000 k-points, 64 empty bands, k·p interpolation between the k-points, spin-polarised): 5.2 min on 4 vCPUs (AMD EPYC)."]}}